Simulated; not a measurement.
{"formula": "Ra2SrBi2", "space_group": "Cmc2_1", "property": "electric field gradients and quadrupole couplings", "method": {"name": "r²SCAN+rVV10", "program": "dft", "known_error": "In our tests on 74 crystals, 83 quadrupole couplings of various elements lay typically 10% from the measured ones, and within 25% four times in five, though small ones can be far off."}, "notes": ["The gradients are for atoms at rest. Vzz is the tensor's principal value of largest size. A coupling is the size of eQVzz/h, for the isotope's tabulated quadrupole moment Q (Stone, IAEA, INDC(NDS)-0833, 2021, and for Bi arXiv:2503.19488). A site's number counts its element's sites in the structure's order. The gradients are calculated with harder PAW data than usual, which can change the gradients at elements other than Bi by about a tenth.", "Spin–orbit coupling is left out, which can move the gradients at and beside Bi. In our tests it moved some heavy elements' by next to nothing, and Bi's in Bi₂Se₃ by over half.", "The remaining notes are on the crystal's structure and ground state.", "Nearly all the compounds of Ra from which the hull is built are copies of like elements' compounds, so a missing competing phase is likelier than usual.", "The ground state's two gaps alone don't show whether spin–orbit coupling has inverted the bands.", "Without spin–orbit coupling, the gap in r²SCAN+rVV10 of a compound of Pb, Bi or Po can be far wider than the real one, as it is in PbTe and Bi₂Te₃.", "With spin–orbit coupling a gap in r²SCAN+rVV10 is usually too narrow, unless the bands are inverted, so it needn't be nearer the real one than the gap without."], "values": {"sites": {"Ra1": {"Vzz_1e21_V_per_m2": 16.1, "asymmetry": 0.03}, "Ra2": {"Vzz_1e21_V_per_m2": 17.8, "asymmetry": 0.21}, "Sr": {"Vzz_1e21_V_per_m2": 2.51, "asymmetry": 0.09, "isotope": "87Sr", "quadrupole_coupling_size_MHz": 18.5, "highest_NQR_line_MHz": 3.09}, "Bi1": {"Vzz_1e21_V_per_m2": -18.8, "asymmetry": 0.69, "Vzz_axis": "along a", "isotope": "209Bi", "quadrupole_coupling_size_MHz": 191, "highest_NQR_line_MHz": 30.6}, "Bi2": {"Vzz_1e21_V_per_m2": -12.5, "asymmetry": 0.05, "Vzz_axis": "towards a neighbouring Sr", "isotope": "209Bi", "quadrupole_coupling_size_MHz": 128, "highest_NQR_line_MHz": 21.3}}}, "structure": {"cell": {"a": 5.35, "b": 20.132, "c": 8.971}, "sites": [["Ra", "4a", 0, 0.0387, 0], ["Ra", "4a", 0, 0.2011, 0.3368], ["Sr", "4a", 0, 0.4033, 0.1532], ["Bi", "4a", 0, 0.1793, 0.7492], ["Bi", "4a", 0, 0.4382, 0.7883]], "relaxed_in": "r²SCAN+rVV10", "starting_structure": "a guess, made by putting other elements into another crystal's structure, with its cell estimated from like compounds, by learned potentials and a fit to DFT's volumes"}, "ground_state": {"method": "r²SCAN+rVV10", "program": "dft", "energy_above_hull_meV_per_atom": 16, "magnetic_order": "none"}, "notes_on_the_results": {"notes": ["By Löwdin's projections, Bi1's p orbital along the axis of Vzz holds 1.36 electrons, and the two across it 1.30 each on average; Bi2's p orbital along the axis of Vzz holds 1.34 electrons, and the two across it 1.31 each on average. These counts move charge from anions to cations, so they compare only between sites with like neighbours, and to about 0.03 electron. In our tests an imbalance of under 0.2 electron followed the gradient poorly."]}, "run_times": {"this_property": ["r²SCAN+rVV10 single point with electric field gradients (10 atoms, 120 k-points, 800 eV cutoff): 3.5 min on 4 vCPUs (Intel Xeon).", "r²SCAN+rVV10 single point (10 atoms, 120 k-points): 3.4 min on 4 vCPUs (Intel Xeon).", "Together these used 28 vCPU-minutes."]}}